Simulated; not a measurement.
{"formula": "Sc3Zr2Cu3", "space_group": "Immm", "property": "electric field gradients and quadrupole couplings", "method": {"name": "r²SCAN", "program": "dft", "known_error": "In our tests on 74 crystals, 83 quadrupole couplings of various elements lay typically 10% from the measured ones, and within 25% four times in five, though small ones can be far off."}, "notes": ["The gradients are for atoms at rest. Vzz is the tensor's principal value of largest size. A coupling is the size of eQVzz/h, for the isotope's tabulated quadrupole moment Q (Stone, IAEA, INDC(NDS)-0833, 2021). A site's number counts its element's sites in the structure's order."], "caution": "Some of these results are doubtful; see the notes after them.", "values": {"sites": {"Sc1": {"Vzz_1e21_V_per_m2": -0.12, "asymmetry": 0.09, "isotope": "45Sc", "quadrupole_coupling_size_MHz": 0.637, "highest_NQR_line_MHz": 0.136}, "Sc2": {"Vzz_1e21_V_per_m2": 1.25, "asymmetry": 0.78, "isotope": "45Sc", "quadrupole_coupling_size_MHz": 6.68, "highest_NQR_line_MHz": 1.34}, "Zr": {"Vzz_1e21_V_per_m2": 10.6, "asymmetry": 0.03, "isotope": "91Zr", "quadrupole_coupling_size_MHz": 45.1, "highest_NQR_line_MHz": 13.5}, "Cu1": {"Vzz_1e21_V_per_m2": -0.98, "asymmetry": 0.58, "Vzz_axis": "along b", "isotope": "63Cu", "quadrupole_coupling_size_MHz": 5.2, "highest_NQR_line_MHz": 2.74}, "Cu2": {"Vzz_1e21_V_per_m2": 0.62, "asymmetry": 0.21, "Vzz_axis": "along c", "isotope": "63Cu", "quadrupole_coupling_size_MHz": 3.31, "highest_NQR_line_MHz": 1.67}}}, "structure": {"cell": {"a": 3.252, "b": 4.692, "c": 19.6}, "sites": [["Sc", "2a", 0, 0, 0], ["Sc", "4j", 0.5, 0, 0.3821], ["Zr", "4i", 0, 0, 0.2279], ["Cu", "2c", 0.5, 0.5, 0], ["Cu", "4j", 0.5, 0, 0.1114]], "relaxed_in": "r²SCAN", "starting_structure": "a calculated one from the Alexandria database"}, "ground_state": {"method": "r²SCAN", "program": "dft", "energy_above_hull_meV_per_atom": 49, "magnetic_order": "none"}, "notes_on_the_results": {"notes": ["By Löwdin's projections, Cu1's d orbitals hold 9.68 electrons, and dxy + dx²−y² − (dxz + dyz)/2 − dz² is 0.00, with z along the axis of Vzz; Cu2's d orbitals hold 9.68 electrons, and dxy + dx²−y² − (dxz + dyz)/2 − dz² is 0.00, with z along the axis of Vzz. These counts move charge from anions to cations, so they compare only between sites with like neighbours, and to about 0.03 electron. A positive imbalance makes Vzz more positive, but uneven p orbitals, which aren't counted, often outweigh it.", "At Sc1, Sc2 and Zr, a coarser mesh of k-points may change the gradient by up to a quarter, or by 0.04 × 10²¹ V/m² where it is small."]}, "run_times": {"this_property": ["r²SCAN single point with electric field gradients, 2 runs (8 atoms): 21 s (1,280 k-points) and 29 s (2,592 k-points) on 16 vCPUs (AMD EPYC).", "r²SCAN single point (8 atoms, 640 k-points): 52 s on 4 vCPUs (AMD EPYC).", "Together these used 17 vCPU-minutes."]}}